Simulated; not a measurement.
{"formula": "Ba2Au7In", "space_group": "P-4m2", "property": "plasma frequency and Fermi velocity", "method": {"name": "r²SCAN", "program": "The DFT code and BoltzTraP2 26.3.1", "known_error": "In our tests on 28 metals, its plasma frequencies missed the measured ones by 13% in the median and were mostly too high, most of all in the magnets Fe and FeSn, at 1.7 and 2.6 times the measured."}, "notes": ["BoltzTraP2 interpolated the bands from 216 irreducible k-points. The sums over the Fermi surface are at 300 K, without spin–orbit coupling. The plasma frequency is Drude's, unscreened. All electrons are taken to have one mean free path λ, which isn't calculated. Correlations that make electrons heavier are left out."], "structure": {"cell": {"a": 4.552, "c": 11.951}, "sites": [["Ba", "2g", 0, 0.5, 0.2357], ["Au", "1a", 0, 0, 0], ["Au", "1b", 0.5, 0.5, 0], ["Au", "1c", 0.5, 0.5, 0.5], ["Au", "2g", 0, 0.5, 0.6381], ["Au", "2g", 0, 0.5, 0.8634], ["In", "1d", 0, 0, 0.5]], "relaxed_in": "r²SCAN", "starting_structure": "a calculated one from the Alexandria database"}, "values": {"plasma_frequency_eV": 4.16, "rms_fermi_velocity_1e5_m_per_s": 6.57, "resistivity_times_mean_free_path_1e-16_ohm_m2": 19.5, "lowest_plasma_frequency_eV": 3.83, "highest_plasma_frequency_eV": 4.32, "resistivity_times_mean_free_path_along_best_axis_1e-16_ohm_m2": 18.3, "resistivity_times_mean_free_path_along_worst_axis_1e-16_ohm_m2": 22.6}, "ground_state": {"method": "r²SCAN", "program": "dft", "energy_above_hull_meV_per_atom": 36, "magnetic_order": "none"}, "notes_on_the_results": {"notes": ["The plasma frequency is 4.32 eV in the ab plane and 3.83 along c, with a root mean square of 4.16. On their own k-mesh, these sums have 0.38 states per eV and atom at the Fermi level.", "The resistivity times λ is 18.3 × 10⁻¹⁶ Ω m² in the ab plane and 22.6 along c, with a harmonic mean of 19.5."]}, "run_times": {"this_property": ["r²SCAN single point with band energies (10 atoms, 196 k-points, bands at 40 k-points): 68 s on 4 vCPUs (Intel Xeon).", "r²SCAN single point with band energies, 4 runs (10 atoms, 196 k-points): from 26 s (bands at 93 k-points) to 46 s (bands at 216 k-points) on 16 vCPUs, summing to 2.5 min.", "BoltzTraP2, band interpolation and Boltzmann transport, 3 runs (10 atoms, 8 bands): from 5 s (40 irreducible k-points) to 5 s (216 irreducible k-points) on 4 vCPUs (Intel Xeon), summing to 15 s.", "Together these used 46 vCPU-minutes."]}}